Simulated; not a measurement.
{"series": "Ions by the loss of NH2 from P(NH2)X2, in the gas", "what_changes": "the ligand X", "about": "These values are gathered from the members' own records, and the series may have further members that aren't given here. A pair of members is compared in the methods that have both. The methods disagree on it if two put it in opposite orders, each by more than any stated margin, and it's otherwise too close to tell if one is within that margin. Signs are counted likewise. A percentage is null where the mean size is within the margin. Agreement between methods doesn't show that they're right.", "quantities": [{"quantity": "the threshold at 0 K of dissociative attachment, with the electron on what is lost, in eV", "methods_and_checks": ["A threshold is the least energy that an electron has to bring for the parts at rest, with no barrier or resonance calculated, and a negative one means that the step gives out energy. Single points in PySCF, in a triple-zeta basis with diffuse functions (quadruple zeta for CCSD(T)), on ωB97X-D3(BJ) structures, with a shared spin–orbit shift and, unless the value is vertical, zero-point energy. A member may never have been made. Each ion has the lowest form that any start reached. Other isomers weren't searched for, and may lie lower. Thresholds of attachment aren't checked against measurements."], "members": [{"member": "e⁻ + PH2(NH2) → PH2 + NH2⁻ (X = H)", "ωB97M-V": 2.6, "PBE0-D3(BJ)": 2.59, "r²SCAN-D4": 2.42, "B2GP-PLYP-D3(BJ)": 2.49, "CCSD(T)": 2.44}, {"member": "e⁻ + P(NH2)(NHtBu)2 → P(NHtBu)2 + NH2⁻ (X = NHtBu, tert-butylamido)", "ωB97M-V": 2.8, "PBE0-D3(BJ)": 2.76, "r²SCAN-D4": 2.62, "B2GP-PLYP-D3(BJ)": 2.7}, {"member": "e⁻ + P(NH2)(OtBu)2 → P(OtBu)2 + NH2⁻ (X = OtBu, tert-butoxo)", "ωB97M-V": 2.97, "PBE0-D3(BJ)": 2.92, "r²SCAN-D4": 2.81, "B2GP-PLYP-D3(BJ)": 2.86}], "agreement": {"margin": 0.05, "all methods": {"on_each_member's_sign": {"agree": 3, "disagree": 0}, "on_each_pair's_order": {"agree": 3, "disagree": 0}}, "PBE0-D3(BJ) against ωB97M-V": {"on_each_member's_sign": {"agree": 3, "disagree": 0}, "on_each_pair's_order": {"agree": 3, "disagree": 0}, "mean_difference": -0.0333, "mean_absolute_difference_as_percent_of_the_mean_size": 1.2, "mean_absolute_difference_in_changes_between_members_as_percent_of_their_mean_size": 10.8}, "r²SCAN-D4 against ωB97M-V": {"on_each_member's_sign": {"agree": 3, "disagree": 0}, "on_each_pair's_order": {"agree": 3, "disagree": 0}, "mean_difference": -0.173, "mean_absolute_difference_as_percent_of_the_mean_size": 6.2, "mean_absolute_difference_in_changes_between_members_as_percent_of_their_mean_size": 5.4}, "B2GP-PLYP-D3(BJ) against ωB97M-V": {"on_each_member's_sign": {"agree": 3, "disagree": 0}, "on_each_pair's_order": {"agree": 3, "disagree": 0}, "mean_difference": -0.107, "mean_absolute_difference_as_percent_of_the_mean_size": 3.8, "mean_absolute_difference_in_changes_between_members_as_percent_of_their_mean_size": 2.7}}}, {"quantity": "the threshold at 0 K of dissociative ionisation, in eV", "methods_and_checks": ["A threshold is the least energy that an electron has to bring for the parts at rest, with no barrier or resonance calculated, and a negative one means that the step gives out energy. Single points in PySCF, in a triple-zeta basis with diffuse functions (quadruple zeta for CCSD(T)), on ωB97X-D3(BJ) structures, with a shared spin–orbit shift and, unless the value is vertical, zero-point energy. A member may never have been made. Each ion has the lowest form that any start reached. Other isomers weren't searched for, and may lie lower. The check that follows covers only the members that are marked as within it. On 16 measured thresholds of dissociative ionisation (of halomethanes, three hydrides and three carbonyls), ωB97M-V is off by a mean of 0.25 eV (2.1%), which passes the limit of 3% that was set beforehand, as do its trends."], "members": [{"member": "e⁻ + PH2(NH2) → PH2⁺ + NH2 + 2 e⁻ (X = H)", "ωB97M-V": 12.95, "PBE0-D3(BJ)": 13.12, "r²SCAN-D4": 13.11, "B2GP-PLYP-D3(BJ)": 12.93, "CCSD(T)": 12.95}, {"member": "e⁻ + P(NH2)(NHtBu)2 → P(NHtBu)2⁺ + NH2 + 2 e⁻ (X = NHtBu, tert-butylamido)", "ωB97M-V": 8.57, "PBE0-D3(BJ)": 8.51, "r²SCAN-D4": 8.37, "B2GP-PLYP-D3(BJ)": 8.45}, {"member": "e⁻ + P(NH2)(OtBu)2 → P(OtBu)2⁺ + NH2 + 2 e⁻ (X = OtBu, tert-butoxo)", "ωB97M-V": 9.36, "PBE0-D3(BJ)": 9.37, "r²SCAN-D4": 9.21, "B2GP-PLYP-D3(BJ)": 9.25}], "agreement": {"margin": 0.05, "all methods": {"on_each_member's_sign": {"agree": 3, "disagree": 0}, "on_each_pair's_order": {"agree": 3, "disagree": 0}}, "PBE0-D3(BJ) against ωB97M-V": {"on_each_member's_sign": {"agree": 3, "disagree": 0}, "on_each_pair's_order": {"agree": 3, "disagree": 0}, "mean_difference": 0.04, "mean_absolute_difference_as_percent_of_the_mean_size": 0.8, "mean_absolute_difference_in_changes_between_members_as_percent_of_their_mean_size": 5.3}, "r²SCAN-D4 against ωB97M-V": {"on_each_member's_sign": {"agree": 3, "disagree": 0}, "on_each_pair's_order": {"agree": 3, "disagree": 0}, "mean_difference": -0.0633, "mean_absolute_difference_as_percent_of_the_mean_size": 1.7, "mean_absolute_difference_in_changes_between_members_as_percent_of_their_mean_size": 8.2}, "B2GP-PLYP-D3(BJ) against ωB97M-V": {"on_each_member's_sign": {"agree": 3, "disagree": 0}, "on_each_pair's_order": {"agree": 3, "disagree": 0}, "mean_difference": -0.0833, "mean_absolute_difference_as_percent_of_the_mean_size": 0.8, "mean_absolute_difference_in_changes_between_members_as_percent_of_their_mean_size": 2.3}}}, {"quantity": "the threshold at 0 K of dissociative attachment, with the electron on what remains, in eV", "methods_and_checks": ["A threshold is the least energy that an electron has to bring for the parts at rest, with no barrier or resonance calculated, and a negative one means that the step gives out energy. Single points in PySCF, in a triple-zeta basis with diffuse functions (quadruple zeta for CCSD(T)), on ωB97X-D3(BJ) structures, with a shared spin–orbit shift and, unless the value is vertical, zero-point energy. A member may never have been made. Each ion has the lowest form that any start reached. Other isomers weren't searched for, and may lie lower. Thresholds of attachment aren't checked against measurements."], "members": [{"member": "e⁻ + PH2(NH2) → PH2⁻ + NH2 (X = H)", "ωB97M-V": 2.04, "PBE0-D3(BJ)": 1.98, "r²SCAN-D4": 1.83, "B2GP-PLYP-D3(BJ)": 2.02, "CCSD(T)": 1.95}, {"member": "e⁻ + P(NH2)(NHtBu)2 → P(NHtBu)2⁻ + NH2 (X = NHtBu, tert-butylamido)", "ωB97M-V": 2.83, "PBE0-D3(BJ)": 2.77, "r²SCAN-D4": 2.62, "B2GP-PLYP-D3(BJ)": 2.79}, {"member": "e⁻ + P(NH2)(OtBu)2 → P(OtBu)2⁻ + NH2 (X = OtBu, tert-butoxo)", "ωB97M-V": 3.01, "PBE0-D3(BJ)": 2.95, "r²SCAN-D4": 2.82, "B2GP-PLYP-D3(BJ)": 2.98}], "agreement": {"margin": 0.05, "all methods": {"on_each_member's_sign": {"agree": 3, "disagree": 0}, "on_each_pair's_order": {"agree": 3, "disagree": 0}}, "PBE0-D3(BJ) against ωB97M-V": {"on_each_member's_sign": {"agree": 3, "disagree": 0}, "on_each_pair's_order": {"agree": 3, "disagree": 0}, "mean_difference": -0.06, "mean_absolute_difference_as_percent_of_the_mean_size": 2.3, "mean_absolute_difference_in_changes_between_members_as_percent_of_their_mean_size": 0.0}, "r²SCAN-D4 against ωB97M-V": {"on_each_member's_sign": {"agree": 3, "disagree": 0}, "on_each_pair's_order": {"agree": 3, "disagree": 0}, "mean_difference": -0.203, "mean_absolute_difference_as_percent_of_the_mean_size": 7.7, "mean_absolute_difference_in_changes_between_members_as_percent_of_their_mean_size": 2.1}, "B2GP-PLYP-D3(BJ) against ωB97M-V": {"on_each_member's_sign": {"agree": 3, "disagree": 0}, "on_each_pair's_order": {"agree": 3, "disagree": 0}, "mean_difference": -0.03, "mean_absolute_difference_as_percent_of_the_mean_size": 1.1, "mean_absolute_difference_in_changes_between_members_as_percent_of_their_mean_size": 2.1}}}]}